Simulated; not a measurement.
{"formula": "Sc2HfTiP4", "space_group": "P2/m", "property": "electric field gradients and quadrupole couplings", "method": {"name": "r²SCAN", "program": "dft", "known_error": "In our tests on 74 crystals, 83 quadrupole couplings of various elements lay typically 10% from the measured ones, and within 25% four times in five, though small ones can be far off."}, "notes": ["The gradients are for atoms at rest. Vzz is the tensor's principal value of largest size. A coupling is the size of eQVzz/h, for the isotope's tabulated quadrupole moment Q (Stone, IAEA, INDC(NDS)-0833, 2021). A site's number counts its element's sites in the structure's order.", "Spin–orbit coupling is left out, which can move the gradients at and beside Hf. In our tests it moved some heavy elements' by next to nothing, and Bi's in Bi₂Se₃ by over half."], "caution": "Some of these results are doubtful; see the notes after them.", "structure": {"cell": {"a": 6.357, "b": 3.674, "c": 6.407, "beta": 109.36}, "sites": [["Sc", "1a", 0, 0, 0], ["Sc", "1e", 0.5, 0.5, 0], ["Hf", "1f", 0, 0.5, 0.5], ["Ti", "1g", 0.5, 0, 0.5], ["P", "2m", 0.2536, 0, 0.7441], ["P", "2n", 0.2589, 0.5, 0.2602]], "relaxed_in": "r²SCAN", "starting_structure": "a calculated one from the Alexandria database"}, "values": {"sites": {"Sc1": {"Vzz_1e21_V_per_m2": 0.36, "asymmetry": 0.08, "Vzz_axis": "at 51° to its shortest bond (to P)", "isotope": "45Sc", "quadrupole_coupling_size_MHz": 1.92, "highest_NQR_line_MHz": 0.411}, "Sc2": {"Vzz_1e21_V_per_m2": 0.44, "asymmetry": 0.03, "Vzz_axis": "at 49° to its shortest bond (to P)", "isotope": "45Sc", "quadrupole_coupling_size_MHz": 2.36, "highest_NQR_line_MHz": 0.506}, "Hf": {"Vzz_1e21_V_per_m2": -3.09, "asymmetry": 0.21, "isotope": "177Hf", "quadrupole_coupling_size_MHz": 252, "highest_NQR_line_MHz": 53.7}, "Ti": {"Vzz_1e21_V_per_m2": -0.86, "asymmetry": 0.32, "isotope": "49Ti", "quadrupole_coupling_size_MHz": 5.16, "highest_NQR_line_MHz": 1.09}, "P1": {"Vzz_1e21_V_per_m2": 0.97, "asymmetry": 0.29}, "P2": {"Vzz_1e21_V_per_m2": -0.98, "asymmetry": 0.11}}}, "ground_state": {"method": "r²SCAN", "program": "dft", "energy_above_hull_meV_per_atom": 44, "magnetic_order": "none"}, "notes_on_the_results": {"notes": ["At Hf, Ti, P1 and P2, a coarser mesh of k-points may change the gradient by up to a quarter, or by 0.04 × 10²¹ V/m² where it is small."]}, "run_times": {"this_property": ["r²SCAN single point with electric field gradients, 2 runs (8 atoms): 15 s (1,296 k-points) and 18 s (2,662 k-points) on 16 vCPUs (AMD EPYC)."]}}